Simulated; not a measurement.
{"formula": "Cs2TiF6", "space_group": "Fm-3m", "property": "Seebeck coefficient against doping and temperature", "of": {"carriers": "holes"}, "method": {"name": "Boltzmann equation at a constant relaxation time, on HSE06's bands with spin–orbit coupling, as our own script fitted them to its levels and r²SCAN's", "program": "The DFT code and BoltzTraP2 26.3.1", "known_error": "In our only tests with gaps over 1 eV in r²SCAN, on three oxides and TiCoSb, whose gaps reach 2.2 eV, it fell short of all 14 measured coefficients, typically by a third."}, "notes": ["BoltzTraP2 interpolated the bands from 16 k-points that symmetry leaves distinct, and misses further points near the edges by about 1 meV.", "Each mass is that of one parabolic band with as many holes and the same conductivity or Seebeck coefficient.", "While one sign of carrier conducts, the coefficient depends on how the relaxation time changes with energy, and not on its length. The second set of values has scattering in proportion to the density of states, which in doped crystals missed measurements by more, nearly always falling short, and sometimes had the wrong sign.", "Doping only moves the Fermi level in the static crystal's bands, which is crude at 10²¹ per cm³. Phonon drag and polarons are left out, and whether the crystal can be so doped or so heated isn't calculated.", "The remaining notes are on the crystal's structure and ground state.", "The gap of a halide in r²SCAN is typically 25 to 35% too narrow, by our tests."], "caution": "Some of these results are doubtful; see the notes after them.", "structure": {"cell": {"a": 9.034}, "sites": [["Cs", "8c", 0.25, 0.25, 0.25], ["Ti", "4a", 0, 0, 0], ["F", "24e", 0.2074, 0, 0]], "relaxed_in": "r²SCAN", "starting_structure": "a calculated one from the Materials Cloud three-dimensional crystals database, as copied in the data set Massive Atomic Diversity"}, "values": {"net_doping_per_cm3": [1e+18, 1e+19, 1e+20, 1e+21], "seebeck_coefficient_microvolt_per_K": {"300 K": [868, 670, 471, 272], "600 K": [940, 742, 543, 346], "900 K": [983, 785, 586, 389]}, "seebeck_coefficient_with_scattering_by_density_of_states_microvolt_per_K": {"300 K": [887, 689, 491, 296], "600 K": [1008, 811, 612, 416], "900 K": [1034, 836, 637, 439]}, "conductivity_over_relaxation_time_1e18_per_ohm_m_s": {"300 K": [0.0004, 0.004, 0.04, 0.38], "600 K": [0.00025, 0.0025, 0.025, 0.24], "900 K": [0.00022, 0.0022, 0.022, 0.22]}, "fermi_level_below_the_valence_band_top_eV": {"300 K": [-0.23, -0.17, -0.11, -0.05], "600 K": [-0.49, -0.38, -0.26, -0.14], "900 K": [-0.76, -0.59, -0.41, -0.23]}, "conductivity_mass_in_electron_masses": {"300 K": [70, 70, 70, 74], "600 K": [110, 110, 110, 120], "900 K": [130, 130, 130, 130]}, "seebeck_mass_in_electron_masses": {"300 K": [18, 18, 18, 18], "600 K": [16, 16, 16, 16], "900 K": [15, 15, 15, 15]}, "highest_power_factor_over_relaxation_time_1e10_W_per_m_K2_s": {"300 K": 2.8, "600 K": 2.9, "900 K": 3.3}, "doping_at_that_power_factor_per_cm3": {"300 K": 1e+21, "600 K": 1e+21, "900 K": 1e+21}, "seebeck_coefficient_at_that_power_factor_microvolt_per_K": {"300 K": 272, "600 K": 346, "900 K": 389}, "gap_of_these_bands_eV": 7.32}, "ground_state": {"method": "r²SCAN", "program": "dft", "energy_above_hull_meV_per_atom": 7, "magnetic_order": "none"}, "notes_on_the_results": {"notes": ["The holes are so heavy that they may hop rather than move in bands, which the calculation assumes.", "The bands are r²SCAN's, corrected by a fit to HSE06's own levels at 16 k-points. Near the edges the fit misses a point that is left out of it by about 2 meV, on average.", "The bands have a gap of 7.32 eV, against a gap of 5.66 eV in r²SCAN with spin–orbit coupling.", "Within 0.3 eV of their top, the valence bands have maxima at a point near k = (0.24, 0.24, 0.24) (one valley), at Γ (one valley, 0.02 eV lower), at Γ (one valley, 0.05 eV lower), at L (4 valleys, 0.13 eV lower) and further off at other points. Here k is in the reciprocal axes of the conventional cell. Valleys with a barrier of under 15 meV between them count as one.", "The highest power factor is sought among the dopings of 10¹⁷ to 10²¹ per cm³ that give the coefficient the carriers' own sign, and leave the Fermi level within 0.5 eV of the gap. At 300, 600 and 900 K it is still rising at one of those limits.", "The remaining notes are on the crystal's structure and ground state.", "The crystal lies 7 meV per atom above another structure of this formula, a measured one (COD 1567265) in space group P-3m1."]}, "run_times": {"this_property": ["r²SCAN+SOC single point with band energies, 3 runs (9 atoms, 4×4×4 k-mesh): from 10 s (bands at 4 k-points) to 16 s (bands at 16 k-points) on 4 vCPUs (Intel Xeon), summing to 37 s.", "r²SCAN+SOC single point with band energies (9 atoms, 4×4×4 k-mesh, bands at 40 k-points): 8 s on 16 vCPUs (AMD EPYC).", "Gaussian-process model of a hybrid's correction to the bands, 3 runs: 1 to 2 s each on 4 vCPUs (Intel Xeon), summing to 4 s.", "HSE06+SOC single point with band energies (9 atoms, 3×3×3 k-mesh, bands at 12 k-points, light settings): 34 s on 16 vCPUs (Intel Xeon).", "BoltzTraP2, band interpolation and Boltzmann transport (9 atoms, 15 bands, 16 irreducible k-points): 7 s on 4 vCPUs (Intel Xeon).", "BoltzTraP2, band interpolation and search for valleys (9 atoms, 15 bands, 16 irreducible k-points): 3 s on 4 vCPUs (Intel Xeon).", "Together these used 15 vCPU-minutes."]}}